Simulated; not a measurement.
{"formula": "CrSn2O5", "space_group": "P-1", "property": "Mössbauer parameters", "of": {"nucleus": "119Sn"}, "method": {"name": "r²SCAN", "program": "dft", "known_error": "In our tests its isomer shifts missed 27 measured ones by 0.12 mm/s on average, and its splittings were typically a quarter off, and too large for tin(II)."}, "notes": ["The parameters are for atoms at rest. Velocities are for the γ ray of 23.87 keV. They are calculated without the U, on the structure and in the magnetic order that r²SCAN+U gave. The splitting has the sign of eQVzz, for the excited level's tabulated quadrupole moment Q of −132 mb (Stone, IAEA, INDC(NDS)-0833, 2021). A site's number counts its element's sites in the structure's order.", "The hyperfine field rests on the calculated magnetic order, leaves out its orbital and dipolar parts, and isn't given as a value. At Sb in Pd₂MnSb it was 15% too large (Phys. Rev. C 13, OSTI 7362589).", "The isomer shift is against CaSnO₃ or SnO₂, from the density at the nucleus by a straight line that is fitted to the measured shifts of 27 sites. How well it ranks similar crystals hasn't been tested.", "Spin–orbit coupling is left out, which can move the gradients at and beside Sn. In our tests it moved some heavy elements' by next to nothing, and Bi's in Bi₂Se₃ by over half.", "The gradients are those of the magnetic state, whose order, uneven filling of the orbitals or slight distortion can give a site a gradient or an asymmetry that the structure's symmetry forbids.", "The remaining notes are on the crystal's structure and ground state.", "r²SCAN+U can choose the wrong magnetic order, or give one to a crystal that really has none.", "With a U, an order of the d orbitals can distort a crystal far more than it really does."], "caution": "The crystal's structure or ground state is in some doubt; see the notes after the results.", "structure": {"cell": {"a": 5.45, "b": 5.788, "c": 7.447, "alpha": 107.42, "beta": 94.76, "gamma": 114.88}, "sites": [["Cr", "1a", 0, 0, 0], ["Cr", "1b", 0, 0, 0.5], ["Sn", "2i", 0.3609, 0.7314, 0.2777], ["Sn", "2i", 0.3641, 0.7373, 0.783], ["O", "2i", 0.0196, 0.3668, 0.1611], ["O", "2i", 0.2334, 0.0085, 0.2327], ["O", "2i", 0.2657, 0.8409, 0.5479], ["O", "2i", 0.3426, 0.3728, 0.6472], ["O", "2i", 0.4322, 0.1725, 0.9373]], "relaxed_in": "r²SCAN+U (U = 1 eV on Cr)", "starting_structure": "a calculated one from the Open Quantum Materials Database"}, "values": {"sites": {"Sn1": {"isomer_shift_mm_per_s": 0.49, "quadrupole_splitting_mm_per_s": -0.53, "Vzz_1e21_V_per_m2": 6.14, "asymmetry": 0.55, "Vzz_axis": "at 49° to its shortest bond (to O)", "contact_hyperfine_field_T": null}, "Sn2": {"isomer_shift_mm_per_s": 0.41, "quadrupole_splitting_mm_per_s": 0.27, "Vzz_1e21_V_per_m2": -3.16, "asymmetry": 0.53, "Vzz_axis": "towards a neighbouring O", "contact_hyperfine_field_T": null}}, "mean_isomer_shift_mm_per_s": 0.45}, "ground_state": {"method": "r²SCAN+U", "program": "dft", "energy_above_hull_meV_per_atom": 206, "magnetic_order": "antiferromagnetic"}, "notes_on_the_results": {"notes": ["At Sn1 the calculation gives a contact hyperfine field of size 32.0 T.", "At Sn2 the calculation gives a contact hyperfine field of size 10.0 T.", "By Löwdin's projections, Sn1's valence shell holds 0.90 s and 1.45 p electrons, of which the p orbital along the axis of Vzz holds 0.47 electrons, and the two across it 0.49 each on average; Sn2's valence shell holds 0.88 s and 1.45 p electrons, of which the p orbital along the axis of Vzz holds 0.49 electrons, and the two across it 0.48 each on average. These counts move charge from anions to cations, so they compare only between sites with like neighbours, and to about 0.03 electron. In our tests an imbalance of under 0.2 electron followed the gradient poorly. In a few test crystals an s electron was worth about +3.6 mm/s of shift, and a p electron −0.4.", "The remaining notes are on the crystal's structure and ground state.", "The crystal's relaxation began in space group C2/c with 16 atoms in the primitive cell, and didn't keep that symmetry.", "The electrons with a U may settle in several states, and this is the lowest that a search found in this cell.", "The ground state's Fermi level lies about 1.0 eV above a gap of about 0.4 eV, with 4 electrons between them for every 32 atoms.", "The crystal comes out as a metal with its U, which suits insulators: a U favours moments, and an order of charges or orbitals that would open a gap can be missed."]}, "run_times": {"this_property": ["r²SCAN single point, 3 runs (32 atoms, spin-polarised): from 35 s (24 k-points) to 3.5 min (240 k-points) on 16 vCPUs (AMD EPYC), summing to 7.6 min.", "r²SCAN single point with electric field gradients, 2 runs (32 atoms, spin-polarised): 78 s (140 k-points) and 4.2 min (288 k-points) on 16 vCPUs (AMD EPYC).", "Together these used 3.5 vCPU-hours."]}}